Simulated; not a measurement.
{"formula": "BaY2CuO5", "space_group": "Pnma", "property": "relaxed structure and ground state", "method": {"name": "r²SCAN", "program": "dft", "in_general": "The crystal is relaxed with density functional theory in a plane-wave PAW code, using r²SCAN, a meta-GGA functional, with spin. DFT starts from a learned potential's guess (PET-MAD or PET-OMat) where that lies near the starting structure, and from the starting structure too where the guess goes far. A few collinear magnetic orders are tried wherever a moment survives, and the relaxation keeps the starting symmetry unless such an order lowers it. All this is at 0 K, for perfectly ordered crystals, without zero-point energy, spin–orbit coupling, a Hubbard U or long-range dispersion forces."}, "structure": {"cell": {"a": 12.16, "b": 5.661, "c": 7.154}, "sites": [["Ba", "4c", 0.095, 0.25, 0.0687], ["Y", "4c", 0.2123, 0.25, 0.6146], ["Y", "4c", 0.4258, 0.25, 0.8962], ["Cu", "4c", 0.3394, 0.25, 0.2834], ["O", "4c", 0.3999, 0.25, 0.5816], ["O", "8d", 0.0677, 0.5073, 0.6646], ["O", "8d", 0.228, 0.005, 0.3549]], "relaxed_in": "r²SCAN", "starting_structure": "a measured one from the Crystallography Open Database", "before_relaxation": {"space_group": "Pnma", "cell": {"a": 12.179, "b": 5.659, "c": 7.132}, "sites": [["Ba", "4c", 0.0952, 0.25, 0.0698], ["Y", "4c", 0.2118, 0.25, 0.6163], ["Y", "4c", 0.4261, 0.25, 0.8958], ["Cu", "4c", 0.3406, 0.25, 0.2873], ["O", "4c", 0.3996, 0.25, 0.5801], ["O", "8d", 0.0675, 0.5072, 0.6655], ["O", "8d", 0.2276, 0.0044, 0.3562]]}}, "values": {"volume_Å3_per_atom": 13.68, "density_g_per_cm3": 6.19, "formation_energy_eV_per_atom": -2.987, "cohesive_energy_eV_per_atom": 6.14, "band_gap_eV": 1.61, "least_direct_gap_eV": 1.61, "magnetic_order": "antiferromagnetic", "net_spin_moment_μB_per_formula_unit": 0.0, "largest_atomic_spin_moment_μB": 0.63}, "measured": ["Measured at 293 K: a = 12.179 Å, b = 5.659 Å and c = 7.132 Å (Hsu et al., Acta Crystallographica B, 1996; COD 2101545). The relaxed volume is 0.2% larger. In the measured cell, the relaxed fractional coordinates put every atom within 0.04 Å of its measured place."], "notes_on_the_results": {"notes": ["Relaxed BaY₂CuO₅: space group Pnma, 36 atoms in the primitive cell, 13.68 Å³ per atom, 6.19 g/cm³", "Neighbours: Ba has 11 O at 2.60 to 3.25 Å. Y1 has 7 O at 2.29 to 2.36 Å. Y2 has 7 O at 2.27 to 2.38 Å and 1 Cu at 2.96 Å. Cu has 5 O (2 at 1.97, 2 at 2.00 and 1 at 2.26 Å) and 2 Y at 2.83 and 2.96 Å [CuO₅ square pyramid]. O1 has 1 Cu at 2.26 Å, 2 Y at 2.27 and 2.29 Å and 3 Ba (1 at 2.60 and 2 at 2.83 Å). O2 and O3 have 1 Cu at 1.97 to 2.00 Å, 3 Y at 2.30 to 2.38 Å and 2 Ba at 2.96 to 3.25 Å. The shortest Ba–Cu distance is 3.28 Å, Y–Y 3.29 Å, Ba–Y 3.55 Å and Ba–Ba 3.78 Å.", "Formation energy: −2.987 eV per atom, from bcc Ba (space group Im-3m), hcp Y (space group P6_3/mmc, ferromagnetic in r²SCAN, unlike the real metal; the moments lower it by about 40 meV per atom), fcc Cu (space group Fm-3m) and O₂ molecules.", "Magnetism: antiferromagnetic, with no net moment. Spins are opposed in half of the Cu–Cu pairs at 5.05 Å and in all at 5.66 Å. The spins form alternating (011) layers, 4.4 Å apart. The moments within atomic spheres, whose radii are about 0.4 of each atom's shortest bond and so grow with it, are Cu ±0.63, O2 ±0.08, O3 ±0.09 μB.", "This is the lowest state found from 14 collinear starts. On the structure relaxed from parallel spins, rougher runs with fewer k-points give the states these energies in meV per Cu, by the share of Cu–Cu pairs that are opposed: this order (half at 5.05 Å, half at 5.73 Å, none at 6.10 Å and all at 7.15 Å), −8.8; half at 5.05 Å, half at 5.73 Å, none at 6.10 Å and none at 7.15 Å, −8.8; none at 5.05 Å, all at 5.73 Å, all at 6.10 Å and none at 7.15 Å, −7.4; all at 5.05 Å, none at 5.73 Å, all at 6.10 Å and none at 7.15 Å, −5.9; parallel, 0. With the full k-points, and relaxed only where that promised a gain, this state lies 8.9 meV per Cu below parallel spins. This order promised next to none, so its structure is the one to which the parallel start relaxed. The list leaves out further states, from −5.5 up.", "Band gap (r²SCAN): 1.61 eV, direct. That is in the zone of the magnetic cell, which is twice as large as the crystal's primitive cell and folds its bands."]}, "run_times": {"this_calculation": ["The learned potential PET-MAD, first guess at the structure, which DFT may not use (36 atoms): 17 s on 4 vCPUs (AMD EPYC).", "r²SCAN single point, 15 runs (spin-polarised): from 12 s (36 atoms, 24 k-points, light settings) to 77 s (72 atoms, 48 k-points) on 16 vCPUs, summing to 6.2 min.", "r²SCAN single point, 6 runs (36 atoms, light settings): from 20 s (18 k-points) to 54 s (18 k-points, spin-polarised) on 4 vCPUs (Intel Xeon), summing to 3.6 min.", "r²SCAN relaxation (36 atoms, 40 k-points, spin-polarised, 6 steps): 25 s on 16 vCPUs (AMD EPYC).", "r²SCAN single point with band energies, 3 runs (72 atoms, 48 k-points, spin-polarised): from 76 s (bands at 23 k-points) to 3.9 min (bands at 55 k-points) on 16 vCPUs, summing to 8.4 min.", "Together these used 4.3 vCPU-hours."]}}